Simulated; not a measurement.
{"formula": "Y5HfP6", "space_group": "C2/m", "property": "plasma frequency and Fermi velocity", "method": {"name": "r²SCAN", "program": "The DFT code and BoltzTraP2 26.3.1", "known_error": "In our tests on 28 metals, its plasma frequencies missed the measured ones by 13% in the median and were mostly too high, most of all in the magnets Fe and FeSn, at 1.7 and 2.6 times the measured."}, "notes": ["BoltzTraP2 interpolated the bands from 222 irreducible k-points. The sums over the Fermi surface are at 300 K, without spin–orbit coupling. The plasma frequency is Drude's, unscreened. All electrons are taken to have one mean free path λ, which isn't calculated. Correlations that make electrons heavier are left out."], "structure": {"cell": {"a": 6.852, "b": 11.86, "c": 6.852, "beta": 109.52}, "sites": [["Y", "2a", 0, 0, 0], ["Y", "4g", 0, 0.3309, 0], ["Y", "4h", 0, 0.166, 0.5], ["Hf", "2d", 0, 0.5, 0.5], ["P", "4i", 0.2604, 0, 0.7433], ["P", "8j", 0.2412, 0.3393, 0.742]], "relaxed_in": "r²SCAN", "starting_structure": "a calculated one from the Alexandria database"}, "values": {"plasma_frequency_eV": 3.41, "rms_fermi_velocity_1e5_m_per_s": 7.67, "resistivity_times_mean_free_path_1e-16_ohm_m2": 33.1, "lowest_plasma_frequency_eV": 3.31, "highest_plasma_frequency_eV": 3.56, "resistivity_times_mean_free_path_along_best_axis_1e-16_ohm_m2": 30.2, "resistivity_times_mean_free_path_along_worst_axis_1e-16_ohm_m2": 35.5}, "ground_state": {"method": "r²SCAN", "program": "dft", "energy_above_hull_meV_per_atom": 2, "magnetic_order": "none"}, "notes_on_the_results": {"notes": ["The plasma frequency is 3.56 eV at 9° from the normal to the bc plane, 3.36 at 9° from c and 3.31 along b, with a root mean square of 3.41. On their own k-mesh, these sums have 0.17 states per eV and atom at the Fermi level.", "The resistivity times λ is 30.2 × 10⁻¹⁶ Ω m² at 7° from the normal to the bc plane, 34.2 at 7° from c and 35.5 along b, with a harmonic mean of 33.1."]}, "run_times": {"this_property": ["r²SCAN single point with band energies, 3 runs (12 atoms, 192 k-points): from 15 s (bands at 86 k-points) to 30 s (bands at 320 k-points) on 16 vCPUs (AMD EPYC), summing to 62 s.", "BoltzTraP2, band interpolation and Boltzmann transport, 2 runs (12 atoms, 6 bands): 8 s (222 irreducible k-points) and 9 s (86 irreducible k-points) on 4 vCPUs (Intel Xeon).", "Together these used 18 vCPU-minutes."]}}